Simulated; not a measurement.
{"formula": "MnZrTe4", "space_group": "P2/m", "property": "magnetic ground state among collinear orders", "method": {"name": "r²SCAN+rVV10", "program": "dft", "known_error": "On metals of V to Ni other than oxides and halides in our tests, it told rightly whether a magnet has a net moment or is an antiferromagnet in 82 of 96, made strong magnets' net moments 14% too large on average, and gave moments to 13 of 22 that have no magnetic order. Its competing phases and elements may have used any of our builds. Put on one zero, their energies agreed within 0.13 meV per atom in nine of ten, but about one magnetic run in fifty ended in another state."}, "notes": ["The moments are spins alone, and a site's is that within a sphere whose radius is about 0.4 of its atom's shortest bond.", "A label such as Te1 counts that element's sites, in the structure's order.", "The values with spin–orbit coupling rest on a further run, with no atom moved and the spins started along c. All the others leave it out.", "The polarisation is averaged over about 0.1 eV.", "Moments that are too large can reverse the polarisation's sign, as they do in iron.", "In our tests, without rVV10, r²SCAN made most magnetic metals' net moments too large, a few by over half. A weak moment can be several times too large, and even a large one may not be real."], "caution": "Some of these results are doubtful; see the notes after them.", "values": {"magnetic_order": "ferromagnetic", "kind_of_order_is_decided_in_this_method": true, "net_moment_μB_per_formula_unit": 3.23, "magnetisation_T": 0.22, "site_moments_μB": {"Mn": 3.75, "Zr": 0.05, "Te1": -0.1, "Te2": -0.13}, "spin_polarisation_at_fermi_level_percent": 66, "with_spin_orbit": {"sizes_of_spin_moments_μB": {"Mn": 3.76}, "net_spin_moment_μB_per_formula_unit": 3.3}, "without_it_on_the_same_k_points": {"sizes_of_spin_moments_μB": {"Mn": 3.74}, "net_spin_moment_μB_per_formula_unit": 3.22}, "list_of_orders": [{"order": "parallel spins", "energy_meV_per_magnetic_atom": 0}, {"order": "spins opposed in none of the Mn–Mn pairs at 3.95 Å, half at 6.50 Å and none at 6.77 Å", "energy_meV_per_magnetic_atom": 14.4}, {"order": "spins opposed in none of the Mn–Mn pairs at 3.95 Å, all at 6.50 Å and none at 6.77 Å", "energy_meV_per_magnetic_atom": 34}, {"order": "spins opposed in all of the Mn–Mn pairs at 3.95 Å, all at 6.50 Å and all at 6.77 Å", "energy_meV_per_magnetic_atom": 41}]}, "structure": {"cell": {"a": 6.513, "b": 3.956, "c": 6.749, "beta": 91.4}, "sites": [["Mn", "1a", 0, 0, 0], ["Zr", "1f", 0, 0.5, 0.5], ["Te", "2m", 0.2693, 0, 0.68], ["Te", "2n", 0.248, 0.5, 0.1547]], "relaxed_in": "r²SCAN+rVV10", "starting_structure": "a calculated one from the Alexandria database"}, "ground_state": {"method": "r²SCAN+rVV10", "program": "dft", "energy_above_hull_meV_per_atom": 70}, "notes_on_the_results": {"notes": ["By their coarse meshes of k-points, the list's energies can be several meV off.", "This is the lowest state found from nine collinear starts. The list's distances and energies, per Mn, are from rougher runs with fewer k-points, on the structure relaxed from parallel spins. With the two compared states relaxed and with the full k-points, the best other state of short period (spins opposed in none of the pairs at 3.95 Å, all at 6.50 Å and none at 6.77 Å) lies 28 meV per Mn higher. An order that turns over less often, as with two layers up and two down, or unevenly, as with one spin in four, lies closer to parallel spins, at +13.1 meV per Mn with the full k-points, but isn't counted as the best other state. The list leaves out further states, from +47 up."]}}